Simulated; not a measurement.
{"formula": "PtSe2", "space_group": "P-3m1", "property": "relaxed structure and ground state", "method": {"name": "revPBE+D3", "program": "dft", "in_general": "The crystal is relaxed with density functional theory in a plane-wave PAW code, using revPBE+D3, with spin. That is revPBE, a GGA functional, with the D3(BJ) correction for dispersion forces. DFT starts from a learned potential's guess (PET-MAD or PET-OMat) where that lies near the starting structure, and from the starting structure too where the guess goes far. A few collinear magnetic orders are tried wherever a moment survives, and the relaxation keeps the starting symmetry unless such an order lowers it. All this is at 0 K, for perfectly ordered crystals, without zero-point energy, spin–orbit coupling or a Hubbard U."}, "structure": {"cell": {"a": 3.759, "c": 4.684}, "sites": [["Pt", "1a", 0, 0, 0], ["Se", "2d", "1/3", "2/3", 0.2727]], "relaxed_in": "revPBE+D3", "starting_structure": "a measured one from the Crystallography Open Database", "before_relaxation": {"space_group": "P-3m1", "cell": {"a": 3.731, "c": 5.072}, "sites": [["Pt", "1a", 0, 0, 0], ["Se", "2d", "1/3", "2/3", 0.25]]}}, "values": {"volume_Å3_per_atom": 19.1, "density_g_per_cm3": 10.23, "formation_energy_eV_per_atom": -0.374, "band_gap_eV": 0.0, "magnetic_order": "none"}, "measured": ["Measured at an unlisted temperature: a = 3.731 Å and c = 5.072 Å (Zeitschrift für Physikalische Chemie, Abteilung B: Chemie der Elementarprozesse, Aufbau der Materie 2, 349, 1929; COD 1539198). Cells that old were often given in kX units, and so may be 0.2% too short. The relaxed volume is 6.3% smaller. In the measured cell, the relaxed fractional coordinates put every atom within 0.12 Å of its measured place."], "notes_on_the_results": {"notes": ["Relaxed PtSe₂: space group P-3m1, 3 atoms in the primitive cell, 19.10 Å³ per atom, 10.23 g/cm³", "Neighbours: Pt has 6 Se at 2.52 Å [PtSe₆ octahedron, angles 83 to 97°]. Se has 3 Pt at 2.52 Å. The shortest Pt–Pt distance is 3.76 Å.", "The strongest bonds, judged by their lengths, form layers, and the shortest contact between those is Se–Se at 3.04 Å.", "Formation energy: −0.374 eV per atom, from fcc Pt (space group Fm-3m) and trigonal Se (space group P3_121).", "Magnetism: no moments. No lower state came from starting with parallel spins.", "Band gap (revPBE+D3): none, so it is a metal. Its electrons could fill whole bands, but these overlap the next by at least 1.07 eV. The density of states at the Fermi level, averaged over about 0.1 eV, is 0.24 per eV per atom."]}, "run_times": {"this_calculation": ["revPBE+D3 single point, 4 runs (3 atoms): from 2 s (144 k-points, spin-polarised) to 10 s (800 k-points, spin-polarised, light settings) on 4 vCPUs, summing to 17 s.", "revPBE+D3 relaxation, 3 runs (3 atoms): from 10 s (800 k-points, 5 steps) to 31 s (3,888 k-points, 5 steps) on 4 vCPUs (AMD EPYC), summing to 56 s.", "revPBE+D3 single point with band energies (3 atoms, 972 k-points, bands at 394 k-points): 4 s on 4 vCPUs (AMD EPYC).", "s-dftd3, D3 dispersion energies at several volumes (3 atoms): 1 s on 4 vCPUs (AMD EPYC).", "Together these used 5.2 vCPU-minutes."]}}